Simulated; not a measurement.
{"formula": "PbMnIn2Br6", "space_group": "P2_1/c", "property": "Bader charges", "method": {"name": "r²SCAN+U+rVV10 (U = 1.7 eV on Mn), with Bader's analysis of the density", "program": "our DFT code", "known_error": "In our tests on over 100 crystals, our DFT code's and VASP's mean charges of an element differed by 0.01 e in the median, and by about 0.3 e at most, in perchlorates, where our DFT code's match a calculation with all the electrons."}, "notes": ["A Bader charge is not an oxidation state: in a salt it's usually smaller, and in an alloy it also counts how the atoms share the space.", "Our own script averages the atoms' charges, and gives any maximum of the density on a bond between two like atoms of a non-metal or metalloid to those atoms.", "The values leave out spin–orbit coupling.", "The remaining notes are on the crystal's structure and ground state.", "In our tests on five chlorides and bromides, the gap in r²SCAN with a U was up to 1.5 eV too narrow.", "With spin–orbit coupling a gap in r²SCAN+U+rVV10 is usually too narrow, so it needn't be nearer the real one than the gap without.", "r²SCAN+U+rVV10 can choose the wrong magnetic order, or give one to a crystal that really has none."], "caution": "The crystal's structure or ground state is in some doubt; see the notes after the results.", "structure": {"cell": {"a": 7.171, "b": 8.071, "c": 12.866, "beta": 122.57}, "sites": [["Pb", "2a", 0, 0, 0], ["Mn", "2d", 0.5, 0, 0.5], ["In", "4e", 0.2088, 0.0929, 0.7483], ["Br", "4e", 0.1378, 0.1678, 0.4546], ["Br", "4e", 0.2921, 0.7049, 0.4478], ["Br", "4e", 0.3806, 0.0275, 0.2633]], "relaxed_in": "r²SCAN+U+rVV10 (U = 1.7 eV on Mn)", "starting_structure": "a calculated one from the Alexandria database"}, "values": {"mean_charges_e": {"Pb": 1.2, "Mn": 1.36, "In": 0.75, "Br": -0.68}, "mean_basin_volumes_Å3": {"Pb": 24.8, "Mn": 12.3, "In": 29.7, "Br": 36.2}}, "ground_state": {"method": "r²SCAN+U+rVV10", "program": "our DFT code", "energy_above_hull_meV_per_atom": 40, "magnetic_order": "antiferromagnetic"}, "notes_on_the_results": {"notes": ["The remaining notes are on the crystal's structure and ground state.", "The spins lie 7.2 Å or more apart and hardly couple, so they would be paramagnetic at all but the lowest temperatures.", "The ground state's band edges weren't searched for again with spin–orbit coupling, so its gap with that may be too wide."]}, "run_times": {"this_property": ["Our DFT code, r²SCAN+U+rVV10 single point with Bader charges (40 atoms, 36 k-points, spin-polarised): 54 s on 16 vCPUs (AMD EPYC)."]}}